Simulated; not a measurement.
{"formula": "Sr2Si5N8", "space_group": "Pmn2_1", "property": "an insulator's gap by GW with its levels iterated, and r²SCAN's screening held", "method": {"name": "evGW₀, starting from the crystal as relaxed in r²SCAN", "program": "VASP 6.6.1; our DFT code", "as_run": ["evGW₀, by VASP on top of our DFT code's G₀W₀, on the structure that r²SCAN relaxed in our DFT code, without spin–orbit coupling or phonons. The levels in G are iterated, while the orbitals and the screening stay r²SCAN's."], "by_quantity": ["band gap, least direct gap: evGW₀"], "in_general": "The quasiparticle levels are put back into the Green's function until they reproduce themselves, while the orbitals and the screening stay r²SCAN's. That suits s and p semiconductors, and fails where r²SCAN's bands are poor. Spin–orbit coupling and phonons are left out. On nine simple solids it missed measured gaps, with phonons' effect removed, by 0.1 eV on average and 0.4 at worst. Our DFT code calculates the first step and VASP the further cycles. Our own scripts extrapolate the first step in plane waves and k-points, add the cycles' change, and interpolate onto denser bands.", "caveats": ["Those differ slightly, which adds to the error of any difference between the runs, and can by itself fail a check."]}, "notes": ["evGW₀, by VASP on top of our DFT code's G₀W₀, on the structure that r²SCAN relaxed in our DFT code, without spin–orbit coupling or phonons. The levels in G are iterated, while the orbitals and the screening stay r²SCAN's."], "structure": {"cell": {"a": 5.707, "b": 6.834, "c": 9.331}, "sites": [["Sr", "2a", 0, 0.117, 0], ["Sr", "2a", 0, 0.1285, 0.3682], ["Si", "2a", 0, 0.5801, 0.9071], ["Si", "2a", 0, 0.5982, 0.4663], ["Si", "2a", 0, 0.9453, 0.6907], ["Si", "4b", 0.2482, 0.6672, 0.1854], ["N", "2a", 0, 0.414, 0.5951], ["N", "2a", 0, 0.5746, 0.0965], ["N", "2a", 0, 0.8093, 0.8462], ["N", "2a", 0, 0.8255, 0.5299], ["N", "4b", 0.2473, 0.0872, 0.6964], ["N", "4b", 0.2494, 0.5559, 0.3573]], "relaxed_in": "r²SCAN", "starting_structure": "a calculated one from the Materials Project"}, "values": {"band_gap_by_evGW₀_in_eV": 5.24, "least_direct_gap_by_evGW₀_in_eV": 5.28}, "notes_on_the_results": {"notes": ["Band gap by evGW₀: 5.24 eV, indirect, from a point near k = (0, 0.2, 0) to Γ. At their nearest, the two edges' k-points lie 0.18 Å⁻¹ apart. The least direct gap is 5.28 eV, at Γ. In r²SCAN the conduction-band bottom lies elsewhere, at the zone-boundary point k = (0, 0.5, 0). Here k is in the reciprocal axes of the conventional cell.", "Between the two edge states r²SCAN gives a gap of 3.74 eV, one step of GW from it gives 5.07 and evGW₀ gives 5.24.", "One step keeps only the share Z of the correction, 0.79 at the top and 0.84 at the bottom, and iterating the levels restores part of the rest.", "Convergence: the first step is our DFT code's, extrapolated in its k-mesh and basis, with a remainder that is fitted to higher cutoffs in small cells. What the cycles add to it is VASP's, on 4 k-points with the screening cut off at 100 eV. The numerical error is about ±0.10 eV, its largest part from the first step's extrapolations."], "on_the_method": {"caveats": ["The numerical error is about ±0.10 eV, its largest part from the first step's extrapolations."], "uncertainty_of_the_calculation": {"band gap": "0.1 eV"}}}, "run_times": {"this_calculation": ["Our DFT code, G₀W₀@r²SCAN quasiparticle energies with their ground state, 2 runs (30 atoms, 906 bands, 100 eV screening cutoff): 10 s (2 k-points) and 59 s (8 k-points) on 4 vCPUs (AMD EPYC).", "Our DFT code, G₀W₀@r²SCAN quasiparticle energies with their ground state (30 atoms, 16 k-points, 906 bands, 100 eV screening cutoff): 1.9 min on 16 vCPUs (AMD EPYC).", "Our DFT code, G₀W₀@r²SCAN quasiparticle energies with their ground state (30 atoms, 2 k-points, 969 bands, 105 eV screening cutoff): 1.8 min on 4 vCPUs (AMD EPYC).", "Our DFT code, G₀W₀@r²SCAN quasiparticle energies with their ground state, 2 runs (30 atoms, 2 k-points): 2.8 min (1,832 bands, 165 eV screening cutoff) and 10 min (3,545 bands, 260 eV screening cutoff) on 16 vCPUs (AMD EPYC).", "Our DFT code, r²SCAN single point with band energies, 2 runs (30 atoms, 36 k-points): 13 s (bands at 1 k-point) and 14 s (bands at 2 k-points) on 4 vCPUs (AMD EPYC)."]}}